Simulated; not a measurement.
{"material": "amorphous SiO₂/largely crystalline HfO₂ with an oxide layer of 75% Ga and 25% Te", "family": "dipole layers between amorphous silica and largely crystalline hafnia", "design": {"dopant": "Te", "codopant": "Ga", "share": 75}, "added_cations_1e14_per_cm2": {"Ga": 5.44, "Te": 1.81}, "method": "Learned potentials made this structure. NEP89 quenched the two films, and PET-MAD relaxed them, and then, with every mass set to 25 u, melted the middle of the stack at 5000 K, held it at 3200 K for 4.5 ps, cooled it to 1400 K in 9 ps and then to 100 K, and relaxed it. r²SCAN at 500 eV (PAW, Γ point, dipole correction) then relaxed it for up to 12 steps, towards 0.12 eV/Å. Atoms tagged 0 stayed where the potentials put them, and those tagged 2 moved as one body. The undoped stacks' and crystalline oxides' values were calculated beforehand in the DFT code, with the same PAW files. A threshold shift is the vacuum step of a blank, which is the same stack with a layer of HfO₂, less this stack's.", "check_against_measurements": "This method missed its check: for six elements, differences between mean shifts were 0.32 V off, where 0.25 was allowed and predicting no change gives 0.44. That supports a large change's direction, and not its size. The other quantities are unchecked. No measured shift was compared for Ga. No measured shift was compared for Te.", "limits": "There is no silicon channel, gate metal or fixed charge, and the layer was put at the interface by hand. The potentials have no explicit long-range electrostatics. PET-MAD's energies favour large dipoles more than r²SCAN's do, so it probably exaggerates differences between layers. The slab's free faces can set its gap. The melt's height is fixed by an assumed volume for each oxide, which the added thickness mostly repeats.", "note": "This is one small glass. Its step scatters from glass to glass by 0.6 to 1.2 V, depending on the layer, so only the mean of many is a prediction. A state's shares are as the DFT code divides it among the atoms, and another division would give other shares.", "zero_of_the_shifts": "The blank only adds HfO₂ to HfO₂, which should shift nothing, yet its vacuum step lies 0.26 ± 0.05 V from that of the stack with no layer, for an unknown cause. So the zero of these shifts is unsure by about that much, and those from the blank were mostly more negative than the measured ones. This layer's mean shift is negative from the blank and positive from the stack with no layer, so the calculation doesn't show which way it moves a threshold.", "threshold_shift_of_all_cells_V": {"mean": -0.071, "standard_error": 0.067, "cells": 128, "mean_from_the_stack_with_no_layer": 0.193}, "r2SCAN": {"vacuum_step_hafnia_less_silica_eV": -1.446, "slab_gap_eV": 3.967, "highest_filled_state_shares": {"O": 0.91, "Si": 0.0, "Hf": 0.03, "Ga": 0.0, "Te": 0.06}, "lowest_empty_state_shares": {"O": 0.44, "Si": 0.0, "Hf": 0.11, "Ga": 0.09, "Te": 0.36}, "threshold_shift_V": -0.139, "largest_force_left_eV_per_angstrom": 0.077, "dopants": {"Ga": {"effective_coordination_number": 4.36, "oxygen_bond_angstrom": 1.885, "share_of_its_oxygens_on_Si": 0.23, "share_of_its_oxygens_on_Hf": 0.64}, "Te": {"effective_coordination_number": 3.04, "oxygen_bond_angstrom": 1.911, "share_of_its_oxygens_on_Si": 0.0, "share_of_its_oxygens_on_Hf": 0.67}}, "Si_O_Si_bridges": 45, "oxygens_on_one_Si": 6, "O_O_bonds": 0}, "structure_from_the_learned_potentials": {"cell_angstrom": [10.5, 10.5, 29.0], "elements": "O O Si O O O O Si O O O Si O O O Si O Si Si O O O O O O O Si O Si Si O O O Si O O Si O Si O Si O O O O Si O O Si O Si O O O O Si O O Si O O Si Si O O Si Si O Si Si O O O Hf O Hf O Hf Hf Hf Hf Hf O O O O O Hf O O O O O O O Hf O Hf O Hf O Hf O O Hf O Hf O Hf O O O Hf O O O O Hf O O O O O Hf O Hf Hf O O O Hf O Hf O O O O Hf O Hf O O O O Ga Ga O O O O Te O O O O Ga Ga O O Ga O Te Ga O O", "tags": "011101100111100111110100110110010101000001100110000011000111101100001101111222121222221211121211222122211122121111222122121211211211111122222121111111111111111111111", "positions_angstrom": [[8.967, 6.445, 8.294], [9.642, 10.091, 13.236], [0.81, 2.002, 11.052], [5.154, 6.718, 9.841], [9.405, 0.626, 8.181], [8.87, 7.223, 12.9], [9.306, 4.968, 10.451], [9.169, 3.607, 6.426], [5.308, 5.463, 5.467], [5.545, 3.005, 13.066], [7.272, 9.205, 12.433], [7.621, 7.671, 12.034], [3.957, 7.814, 11.784], [7.286, 8.563, 8.058], [1.901, 3.538, 7.708], [2.17, 0.523, 13.491], [8.664, 0.12, 10.784], [2.003, 4.293, 9.112], [9.739, 10.41, 9.593], [2.963, 9.492, 9.901], [4.008, 9.13, 7.547], [3.567, 4.746, 9.258], [6.119, 5.39, 7.899], [0.86, 5.498, 8.968], [4.817, 10.433, 11.465], [7.619, 1.269, 12.974], [3.455, 10.267, 8.543], [7.783, 3.847, 12.221], [3.604, 9.341, 11.398], [6.698, 5.622, 6.348], [3.082, 10.198, 5.385], [0.593, 0.662, 10.144], [2.336, 0.606, 7.719], [8.332, 10.426, 12.37], [7.866, 4.524, 6.0], [1.456, 1.566, 12.482], [9.377, 0.523, 6.554], [7.292, 7.122, 5.992], [1.704, 3.716, 6.105], [3.676, 7.601, 5.252], [1.979, 0.696, 6.124], [0.522, 7.397, 14.686], [6.294, 6.784, 12.328], [3.804, 6.419, 7.432], [4.608, 0.813, 9.065], [4.2, 3.595, 12.31], [6.415, 1.974, 10.778], [8.884, 2.026, 6.101], [8.414, 7.812, 8.969], [9.402, 3.874, 8.011], [4.685, 5.792, 8.623], [0.396, 0.261, 5.976], [1.574, 3.221, 10.265], [2.995, 3.796, 13.311], [2.661, 4.949, 5.542], [9.754, 5.168, 8.916], [0.123, 4.007, 5.743], [9.876, 2.616, 11.442], [6.881, 2.517, 12.26], [4.477, 5.088, 11.751], [7.83, 7.538, 10.432], [7.172, 8.71, 6.424], [9.337, 4.097, 11.817], [3.944, 2.456, 11.148], [8.358, 9.813, 6.055], [4.127, 9.036, 5.931], [3.829, 6.07, 5.849], [2.122, 2.226, 5.548], [4.96, 6.584, 11.448], [4.952, 1.301, 10.578], [5.762, 9.239, 5.758], [9.717, 8.82, 9.198], [10.163, 4.708, 13.052], [7.394, 3.163, 18.33], [9.184, 4.244, 18.151], [3.813, 9.389, 22.214], [0.311, 5.508, 23.694], [2.06, 1.552, 23.317], [3.76, 8.502, 17.814], [7.308, 4.145, 22.224], [5.58, 5.717, 19.566], [2.061, 6.804, 23.322], [9.051, 5.555, 21.742], [7.313, 7.953, 23.748], [9.049, 0.304, 21.73], [0.311, 7.95, 23.744], [3.735, 9.615, 19.932], [0.31, 4.142, 22.219], [7.258, 9.667, 20.191], [1.907, 9.676, 17.864], [3.948, 1.625, 19.85], [5.564, 8.274, 21.933], [3.722, 4.505, 20.1], [2.06, 5.554, 21.738], [7.185, 6.904, 19.964], [2.416, 3.383, 15.139], [7.308, 2.7, 23.746], [7.31, 9.391, 22.214], [9.057, 3.028, 21.93], [0.095, 8.389, 18.36], [9.06, 8.274, 21.93], [0.309, 9.39, 22.215], [7.305, 0.258, 23.688], [0.343, 4.447, 20.052], [9.089, 5.745, 19.622], [0.317, 9.67, 20.01], [9.056, 1.554, 23.316], [5.559, 3.028, 21.932], [2.106, 0.421, 19.628], [5.562, 5.557, 21.74], [6.98, 0.089, 15.927], [0.322, 6.986, 19.891], [0.352, 3.001, 18.09], [5.75, 1.59, 17.82], [3.812, 0.255, 23.687], [2.062, 3.025, 21.927], [0.311, 2.698, 23.739], [8.996, 0.614, 19.711], [5.558, 0.305, 21.728], [3.811, 7.949, 23.744], [7.417, 4.399, 20.04], [2.061, 8.275, 21.93], [9.926, 9.456, 16.266], [5.562, 6.804, 23.326], [7.096, 3.642, 16.313], [3.767, 3.108, 18.48], [5.558, 1.551, 23.317], [3.998, 0.008, 16.614], [1.671, 5.105, 15.515], [0.302, 0.257, 23.686], [5.572, 0.298, 19.586], [2.03, 4.239, 18.166], [1.971, 5.765, 19.536], [0.262, 1.698, 19.638], [1.413, 10.266, 14.766], [7.276, 1.671, 19.767], [7.307, 5.508, 23.704], [9.059, 6.805, 23.326], [3.807, 2.697, 23.746], [3.811, 4.141, 22.221], [2.058, 0.302, 21.734], [2.227, 1.675, 18.055], [3.81, 5.507, 23.696], [6.477, 6.285, 17.505], [10.43, 9.144, 14.537], [9.737, 6.143, 14.067], [8.604, 5.906, 15.536], [3.12, 1.388, 14.479], [1.518, 7.046, 17.737], [2.599, 9.768, 12.584], [5.386, 1.214, 15.947], [3.498, 7.681, 16.082], [5.712, 9.102, 18.238], [0.952, 2.282, 16.126], [5.541, 4.062, 18.429], [7.368, 8.283, 18.74], [1.905, 6.82, 15.878], [8.949, 7.239, 18.201], [3.924, 3.044, 16.403], [8.614, 0.144, 16.684], [8.977, 1.704, 17.703], [6.797, 5.449, 15.817], [2.119, 0.622, 16.365], [8.725, 9.689, 18.328], [3.9, 6.858, 19.067]]}, "structure_after_r2SCAN": {"cell_angstrom": [10.5, 10.5, 29.0], "elements": "O O Si O O O O Si O O O Si O O O Si O Si Si O O O O O O O Si O Si Si O O O Si O O Si O Si O Si O O O O Si O O Si O Si O O O O Si O O Si O O Si Si O O Si Si O Si Si O O O Hf O Hf O Hf Hf Hf Hf Hf O O O O O Hf O O O O O O O Hf O Hf O Hf O Hf O O Hf O Hf O Hf O O O Hf O O O O Hf O O O O O Hf O Hf Hf O O O Hf O Hf O O O O Hf O Hf O O O O Ga Ga O O O O Te O O O O Ga Ga O O Ga O Te Ga O O", "tags": "011101100111100111110100110110010101000001100110000011000111101100001101111222121222221211121211222122211122121111222122121211211211111122222121111111111111111111111", "positions_angstrom": [[8.967, 6.445, 8.294], [9.58, 10.083, 12.989], [0.692, 2.014, 11.002], [5.121, 6.728, 9.846], [9.405, 0.626, 8.181], [8.752, 7.341, 13.01], [9.246, 5.0, 10.43], [9.169, 3.607, 6.426], [5.308, 5.463, 5.467], [5.439, 2.996, 13.065], [7.149, 9.257, 12.35], [7.546, 7.717, 12.024], [3.9, 7.834, 11.786], [7.286, 8.563, 8.058], [1.901, 3.538, 7.708], [1.861, 0.409, 13.404], [8.515, 0.167, 10.654], [1.992, 4.29, 9.11], [9.69, 10.402, 9.578], [2.924, 9.471, 9.859], [4.008, 9.13, 7.547], [3.559, 4.743, 9.26], [6.119, 5.39, 7.899], [0.86, 5.498, 8.968], [4.65, 10.476, 11.518], [7.558, 1.295, 12.94], [3.455, 10.267, 8.543], [7.649, 3.866, 12.147], [3.485, 9.338, 11.379], [6.698, 5.622, 6.348], [3.082, 10.198, 5.385], [0.537, 0.633, 10.158], [2.336, 0.606, 7.719], [8.219, 10.469, 12.239], [7.866, 4.524, 6.0], [1.25, 1.596, 12.477], [9.377, 0.523, 6.554], [7.292, 7.122, 5.992], [1.704, 3.716, 6.105], [3.676, 7.601, 5.252], [1.979, 0.696, 6.124], [0.282, 7.288, 14.622], [6.242, 6.802, 12.32], [3.804, 6.419, 7.432], [4.608, 0.813, 9.065], [4.108, 3.61, 12.295], [6.318, 1.963, 10.782], [8.884, 2.026, 6.101], [8.414, 7.812, 8.969], [9.402, 3.874, 8.011], [4.685, 5.792, 8.623], [0.396, 0.261, 5.976], [1.502, 3.22, 10.25], [2.881, 3.796, 13.266], [2.661, 4.949, 5.542], [9.754, 5.168, 8.916], [0.123, 4.007, 5.743], [9.73, 2.608, 11.312], [6.773, 2.527, 12.247], [4.415, 5.111, 11.776], [7.835, 7.535, 10.444], [7.172, 8.71, 6.424], [9.206, 4.072, 11.742], [3.856, 2.491, 11.114], [8.358, 9.813, 6.055], [4.127, 9.036, 5.931], [3.829, 6.07, 5.849], [2.122, 2.226, 5.548], [4.9, 6.6, 11.449], [4.854, 1.31, 10.589], [5.762, 9.239, 5.758], [9.71, 8.812, 9.217], [10.014, 4.654, 12.995], [6.947, 3.04, 18.128], [8.753, 4.092, 17.971], [3.359, 9.282, 22.019], [-0.142, 5.4, 23.499], [1.606, 1.445, 23.122], [3.357, 8.366, 17.664], [6.855, 4.037, 22.029], [5.15, 5.592, 19.379], [1.608, 6.697, 23.127], [8.598, 5.448, 21.547], [6.86, 7.845, 23.554], [8.595, 0.197, 21.536], [-0.143, 7.843, 23.549], [3.283, 9.49, 19.745], [-0.143, 4.034, 22.024], [6.84, 9.549, 19.99], [1.468, 9.534, 17.676], [3.508, 1.492, 19.642], [5.11, 8.167, 21.738], [3.266, 4.382, 19.912], [1.606, 5.447, 21.543], [6.746, 6.788, 19.78], [2.0, 3.255, 14.933], [6.855, 2.592, 23.551], [6.857, 9.283, 22.019], [8.604, 2.921, 21.735], [-0.322, 8.234, 18.188], [8.606, 8.167, 21.735], [-0.144, 9.282, 22.02], [6.852, 0.15, 23.493], [-0.12, 4.353, 19.897], [8.652, 5.601, 19.431], [-0.131, 9.552, 19.817], [8.603, 1.447, 23.121], [5.105, 2.921, 21.737], [1.659, 0.296, 19.433], [5.108, 5.449, 21.545], [6.521, -0.109, 15.726], [-0.123, 6.877, 19.713], [-0.099, 2.837, 17.81], [5.332, 1.453, 17.618], [3.359, 0.148, 23.492], [1.609, 2.918, 21.732], [-0.143, 2.591, 23.544], [8.558, 0.481, 19.502], [5.104, 0.198, 21.533], [3.358, 7.842, 23.549], [6.978, 4.277, 19.845], [1.607, 8.168, 21.735], [9.46, 9.308, 15.991], [5.109, 6.696, 23.132], [6.666, 3.532, 16.119], [3.306, 3.001, 18.288], [5.105, 1.443, 23.122], [3.596, -0.157, 16.48], [1.172, 4.938, 15.388], [-0.151, 0.15, 23.492], [5.139, 0.183, 19.4], [1.549, 4.099, 18.011], [1.524, 5.627, 19.364], [-0.184, 1.572, 19.39], [1.102, 10.093, 14.63], [6.842, 1.544, 19.569], [6.854, 5.401, 23.509], [8.606, 6.698, 23.131], [3.354, 2.59, 23.551], [3.357, 4.034, 22.026], [1.604, 0.195, 21.539], [1.8, 1.539, 17.852], [3.357, 5.4, 23.501], [6.101, 6.117, 17.317], [10.09, 8.973, 14.312], [9.516, 6.023, 14.06], [8.247, 5.693, 15.376], [2.801, 1.26, 14.411], [1.139, 6.908, 17.595], [2.349, 9.723, 12.45], [4.968, 1.025, 15.775], [3.204, 7.452, 15.969], [5.292, 8.968, 18.079], [0.518, 2.112, 15.912], [5.098, 3.92, 18.266], [6.953, 8.151, 18.55], [1.606, 6.624, 15.766], [8.528, 7.095, 18.008], [3.453, 3.014, 16.238], [8.175, -0.015, 16.46], [8.509, 1.556, 17.468], [6.423, 5.333, 15.619], [1.709, 0.466, 16.218], [8.31, 9.544, 18.114], [3.487, 6.734, 18.919]]}, "run_times": ["melt and quench of 2 cells with the learned potential PET-MAD, 64 runs (165 atoms): 2,039 to 6,008 s each on 4 vCPUs (AMD EPYC, Intel Xeon).", "r²SCAN relaxation, 128 runs (165 atoms): 120 to 684 s each on 16 vCPUs (AMD EPYC, Intel Xeon).", "HSE06 single point, 4 runs (165 atoms): 611 to 783 s each on 16 vCPUs (AMD EPYC)."]}